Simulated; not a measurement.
{"series": "X• + HF → X–F + H (X is the site's own atom), at the dangling bond that H113 leaves in a stack of SiO₂ on Si(001) (model 3), and in stacks of the same bonding, by the channel's share of Ge", "what_changes": "the channel's share of Ge", "about": "These values are gathered from the members' own records, and the series may have further members that aren't given here. A pair of members is compared in the methods that have both. The methods disagree on it if two put it in opposite orders, each by more than any stated margin, and it's otherwise too close to tell if one is within that margin. Signs are counted likewise. A percentage is null where the mean size is within the margin. Agreement between methods doesn't show that they're right.", "quantities": [{"quantity": "the barrier from the start, in eV", "methods_and_checks": [{"for": ["0%: a dangling bond on Si, backed by three O, with Si"], "about": "Plane-wave PAW DFT, with waves that fade out about a cutoff of 510 eV and end at 561, the one k-point (¼, ¼, ¼) and 0.01 eV of Gaussian smearing. A learned potential proposed each route, and r²SCAN and HSE06 each relaxed its ends and its elastic band, unless a member's note says otherwise. The other hybrids are single points on HSE06's path, and the other functionals on r²SCAN's. Each member has its own lowest route, so the partner atoms can differ, as well as what the series changes. A route has a start and an end. Each is this route's own local minimum, with the reactants or the products side by side, and their lowest form can lie well under it. A site alone was relaxed once from the clean stack's structure, with no search for lower forms. Against 10 measured activation energies of H₂'s reaction with dangling bonds and of the H's loss, with zero-point terms, HSE06 was 0.35 eV off on average (16% of their size). That missed our marks, but beat predicting no change between like cases. The others' mean misses were: HISS 0.36 eV (17%), r²SCAN 0.39 eV (18%). At the Si and Ge of a channel, its barriers counted from H₂ in the gas were on average 0.33 eV too low (21%), and its energies to free an H atom 0.48 eV too high (18%). Some of the measured barriers count from H₂ dissolved in the oxide, which could move that first error by 0.1 eV (6%) either way. Those are all in Si, SiGe, SiC or SiO₂, and no other material's, passivant's or step's energy was checked. On SiO₂ on Si(001) (model 3): The disorder of so small a cell leaves a built-in field of about 0.5 V/nm in the film, in HSE06, which shifts its levels with depth."}, {"for": ["25%: a dangling bond on Si, backed by three O, with Si₀.₇₅Ge₀.₂₅"], "about": "Plane-wave PAW DFT, with waves that fade out about a cutoff of 510 eV and end at 561, the one k-point (¼, ¼, ¼) and 0.01 eV of Gaussian smearing. A learned potential proposed each route, and r²SCAN and HSE06 each relaxed its ends and its elastic band, unless a member's note says otherwise. The other hybrids are single points on HSE06's path, and the other functionals on r²SCAN's. Each member has its own lowest route, so the partner atoms can differ, as well as what the series changes. A route has a start and an end. Each is this route's own local minimum, with the reactants or the products side by side, and their lowest form can lie well under it. A site alone was relaxed once from the clean stack's structure, with no search for lower forms. Against 10 measured activation energies of H₂'s reaction with dangling bonds and of the H's loss, with zero-point terms, HSE06 was 0.35 eV off on average (16% of their size). That missed our marks, but beat predicting no change between like cases. The others' mean misses were: HISS 0.36 eV (17%), r²SCAN 0.39 eV (18%). At the Si and Ge of a channel, its barriers counted from H₂ in the gas were on average 0.33 eV too low (21%), and its energies to free an H atom 0.48 eV too high (18%). Some of the measured barriers count from H₂ dissolved in the oxide, which could move that first error by 0.1 eV (6%) either way. Those are all in Si, SiGe, SiC or SiO₂, and no other material's, passivant's or step's energy was checked. On SiO₂ on strained Si₀.₇₅Ge₀.₂₅(001): The disorder of so small a cell leaves a built-in field of about 0.5 V/nm in the film, in HSE06, which shifts its levels with depth. The alloy's order has two planes of pure Si and two of half Ge in turn, which a trend with depth will follow. The three planes beside interface 2 have no Ge."}, {"for": ["50%: a dangling bond on Si, backed by three O, with Si₀.₅Ge₀.₅"], "about": "Plane-wave PAW DFT, with waves that fade out about a cutoff of 510 eV and end at 561, the one k-point (¼, ¼, ¼) and 0.01 eV of Gaussian smearing. A learned potential proposed each route, and r²SCAN and HSE06 each relaxed its ends and its elastic band, unless a member's note says otherwise. The other hybrids are single points on HSE06's path, and the other functionals on r²SCAN's. Each member has its own lowest route, so the partner atoms can differ, as well as what the series changes. A route has a start and an end. Each is this route's own local minimum, with the reactants or the products side by side, and their lowest form can lie well under it. A site alone was relaxed once from the clean stack's structure, with no search for lower forms. Against 10 measured activation energies of H₂'s reaction with dangling bonds and of the H's loss, with zero-point terms, HSE06 was 0.35 eV off on average (16% of their size). That missed our marks, but beat predicting no change between like cases. The others' mean misses were: HISS 0.36 eV (17%), r²SCAN 0.39 eV (18%). At the Si and Ge of a channel, its barriers counted from H₂ in the gas were on average 0.33 eV too low (21%), and its energies to free an H atom 0.48 eV too high (18%). Some of the measured barriers count from H₂ dissolved in the oxide, which could move that first error by 0.1 eV (6%) either way. Those are all in Si, SiGe, SiC or SiO₂, and no other material's, passivant's or step's energy was checked. On SiO₂ on strained Si₀.₅Ge₀.₅(001): The disorder of so small a cell leaves a built-in field of about 0.5 V/nm in the film, in HSE06, which shifts its levels with depth."}], "members": [{"member": "0%: a dangling bond on Si, backed by three O, with Si", "note": "In HSE06 and r²SCAN the H that is given off ends bonded to Si1, and not as a free atom. In HSE06 the path passes a well of at least 0.23 eV, so it is more than one step, and only one of its tops was climbed.", "HSE06": 1.1, "HISS": 1.21, "LC-ωPBE": 1.09, "r²SCAN": 1.01, "r²SCAN+rVV10": 1.01, "RPBE": 0.92}, {"member": "25%: a dangling bond on Si, backed by three O, with Si₀.₇₅Ge₀.₂₅", "note": "In HSE06 and r²SCAN the H that is given off ends bonded to Si1, and not as a free atom.", "HSE06": 1.09, "HISS": 1.21, "LC-ωPBE": 1.08, "r²SCAN": 1.0, "r²SCAN+rVV10": 1.01, "RPBE": 0.92}, {"member": "50%: a dangling bond on Si, backed by three O, with Si₀.₅Ge₀.₅", "note": "In HSE06 and r²SCAN the H that is given off ends bonded to Si1, and not as a free atom. In r²SCAN the path passes a well of at least 0.31 eV, so it is more than one step, and only one of its tops was climbed.", "HSE06": 1.09, "HISS": 1.21, "LC-ωPBE": 1.09, "r²SCAN": 1.0, "r²SCAN+rVV10": 1.01, "RPBE": 0.92}], "agreement": {"margin": 0.05, "all methods": {"on_each_member's_sign": {"agree": 3, "disagree": 0}, "on_each_pair's_order": {"agree": 0, "disagree": 0, "too_close_to_tell": 3}}, "HISS against HSE06": {"on_each_member's_sign": {"agree": 3, "disagree": 0}, "on_each_pair's_order": {"agree": 0, "disagree": 0, "too_close_to_tell": 3}, "mean_difference": 0.117, "mean_absolute_difference_as_percent_of_the_mean_size": 10.7, "mean_absolute_difference_in_changes_between_members_as_percent_of_their_mean_size": null}, "LC-ωPBE against HSE06": {"on_each_member's_sign": {"agree": 3, "disagree": 0}, "on_each_pair's_order": {"agree": 0, "disagree": 0, "too_close_to_tell": 3}, "mean_difference": -0.00667, "mean_absolute_difference_as_percent_of_the_mean_size": 0.6, "mean_absolute_difference_in_changes_between_members_as_percent_of_their_mean_size": null}, "r²SCAN against HSE06": {"on_each_member's_sign": {"agree": 3, "disagree": 0}, "on_each_pair's_order": {"agree": 0, "disagree": 0, "too_close_to_tell": 3}, "mean_difference": -0.09, "mean_absolute_difference_as_percent_of_the_mean_size": 8.2, "mean_absolute_difference_in_changes_between_members_as_percent_of_their_mean_size": null}, "r²SCAN+rVV10 against HSE06": {"on_each_member's_sign": {"agree": 3, "disagree": 0}, "on_each_pair's_order": {"agree": 0, "disagree": 0, "too_close_to_tell": 3}, "mean_difference": -0.0833, "mean_absolute_difference_as_percent_of_the_mean_size": 7.6, "mean_absolute_difference_in_changes_between_members_as_percent_of_their_mean_size": null}, "RPBE against HSE06": {"on_each_member's_sign": {"agree": 3, "disagree": 0}, "on_each_pair's_order": {"agree": 0, "disagree": 0, "too_close_to_tell": 3}, "mean_difference": -0.173, "mean_absolute_difference_as_percent_of_the_mean_size": 15.9, "mean_absolute_difference_in_changes_between_members_as_percent_of_their_mean_size": null}}}, {"quantity": "the top's height over the separated reactants, with the site neutral, any molecule in the gas and any carrier at the band edge of the material that each member names, in eV", "methods_and_checks": [{"for": ["0%: a dangling bond on Si, backed by three O, with Si"], "about": "Plane-wave PAW DFT, with waves that fade out about a cutoff of 510 eV and end at 561, the one k-point (¼, ¼, ¼) and 0.01 eV of Gaussian smearing. A learned potential proposed each route, and r²SCAN and HSE06 each relaxed its ends and its elastic band, unless a member's note says otherwise. The other hybrids are single points on HSE06's path, and the other functionals on r²SCAN's. Each member has its own lowest route, so the partner atoms can differ, as well as what the series changes. A route has a start and an end. Each is this route's own local minimum, with the reactants or the products side by side, and their lowest form can lie well under it. A site alone was relaxed once from the clean stack's structure, with no search for lower forms. Against 10 measured activation energies of H₂'s reaction with dangling bonds and of the H's loss, with zero-point terms, HSE06 was 0.35 eV off on average (16% of their size). That missed our marks, but beat predicting no change between like cases. The others' mean misses were: HISS 0.36 eV (17%), r²SCAN 0.39 eV (18%). At the Si and Ge of a channel, its barriers counted from H₂ in the gas were on average 0.33 eV too low (21%), and its energies to free an H atom 0.48 eV too high (18%). Some of the measured barriers count from H₂ dissolved in the oxide, which could move that first error by 0.1 eV (6%) either way. Those are all in Si, SiGe, SiC or SiO₂, and no other material's, passivant's or step's energy was checked. On SiO₂ on Si(001) (model 3): The disorder of so small a cell leaves a built-in field of about 0.5 V/nm in the film, in HSE06, which shifts its levels with depth."}, {"for": ["25%: a dangling bond on Si, backed by three O, with Si₀.₇₅Ge₀.₂₅"], "about": "Plane-wave PAW DFT, with waves that fade out about a cutoff of 510 eV and end at 561, the one k-point (¼, ¼, ¼) and 0.01 eV of Gaussian smearing. A learned potential proposed each route, and r²SCAN and HSE06 each relaxed its ends and its elastic band, unless a member's note says otherwise. The other hybrids are single points on HSE06's path, and the other functionals on r²SCAN's. Each member has its own lowest route, so the partner atoms can differ, as well as what the series changes. A route has a start and an end. Each is this route's own local minimum, with the reactants or the products side by side, and their lowest form can lie well under it. A site alone was relaxed once from the clean stack's structure, with no search for lower forms. Against 10 measured activation energies of H₂'s reaction with dangling bonds and of the H's loss, with zero-point terms, HSE06 was 0.35 eV off on average (16% of their size). That missed our marks, but beat predicting no change between like cases. The others' mean misses were: HISS 0.36 eV (17%), r²SCAN 0.39 eV (18%). At the Si and Ge of a channel, its barriers counted from H₂ in the gas were on average 0.33 eV too low (21%), and its energies to free an H atom 0.48 eV too high (18%). Some of the measured barriers count from H₂ dissolved in the oxide, which could move that first error by 0.1 eV (6%) either way. Those are all in Si, SiGe, SiC or SiO₂, and no other material's, passivant's or step's energy was checked. On SiO₂ on strained Si₀.₇₅Ge₀.₂₅(001): The disorder of so small a cell leaves a built-in field of about 0.5 V/nm in the film, in HSE06, which shifts its levels with depth. The alloy's order has two planes of pure Si and two of half Ge in turn, which a trend with depth will follow. The three planes beside interface 2 have no Ge."}, {"for": ["50%: a dangling bond on Si, backed by three O, with Si₀.₅Ge₀.₅"], "about": "Plane-wave PAW DFT, with waves that fade out about a cutoff of 510 eV and end at 561, the one k-point (¼, ¼, ¼) and 0.01 eV of Gaussian smearing. A learned potential proposed each route, and r²SCAN and HSE06 each relaxed its ends and its elastic band, unless a member's note says otherwise. The other hybrids are single points on HSE06's path, and the other functionals on r²SCAN's. Each member has its own lowest route, so the partner atoms can differ, as well as what the series changes. A route has a start and an end. Each is this route's own local minimum, with the reactants or the products side by side, and their lowest form can lie well under it. A site alone was relaxed once from the clean stack's structure, with no search for lower forms. Against 10 measured activation energies of H₂'s reaction with dangling bonds and of the H's loss, with zero-point terms, HSE06 was 0.35 eV off on average (16% of their size). That missed our marks, but beat predicting no change between like cases. The others' mean misses were: HISS 0.36 eV (17%), r²SCAN 0.39 eV (18%). At the Si and Ge of a channel, its barriers counted from H₂ in the gas were on average 0.33 eV too low (21%), and its energies to free an H atom 0.48 eV too high (18%). Some of the measured barriers count from H₂ dissolved in the oxide, which could move that first error by 0.1 eV (6%) either way. Those are all in Si, SiGe, SiC or SiO₂, and no other material's, passivant's or step's energy was checked. On SiO₂ on strained Si₀.₅Ge₀.₅(001): The disorder of so small a cell leaves a built-in field of about 0.5 V/nm in the film, in HSE06, which shifts its levels with depth."}], "members": [{"member": "0%: a dangling bond on Si, backed by three O, with Si", "note": "In HSE06 and r²SCAN the H that is given off ends bonded to Si1, and not as a free atom. In HSE06 the path passes a well of at least 0.23 eV, so it is more than one step, and only one of its tops was climbed.", "HSE06": 0.77, "HISS": 0.84, "LC-ωPBE": 0.79, "r²SCAN": 0.55, "r²SCAN+rVV10": 0.43, "RPBE": 0.86}, {"member": "25%: a dangling bond on Si, backed by three O, with Si₀.₇₅Ge₀.₂₅", "note": "In HSE06 and r²SCAN the H that is given off ends bonded to Si1, and not as a free atom.", "HSE06": 0.77, "HISS": 0.84, "LC-ωPBE": 0.79, "r²SCAN": 0.55, "r²SCAN+rVV10": 0.43, "RPBE": 0.86}, {"member": "50%: a dangling bond on Si, backed by three O, with Si₀.₅Ge₀.₅", "note": "In HSE06 and r²SCAN the H that is given off ends bonded to Si1, and not as a free atom. In r²SCAN the path passes a well of at least 0.31 eV, so it is more than one step, and only one of its tops was climbed.", "HSE06": 0.77, "HISS": 0.85, "LC-ωPBE": 0.8, "r²SCAN": 0.55, "r²SCAN+rVV10": 0.43, "RPBE": 0.86}], "agreement": {"margin": 0.05, "all methods": {"on_each_member's_sign": {"agree": 3, "disagree": 0}, "on_each_pair's_order": {"agree": 0, "disagree": 0, "too_close_to_tell": 3}}, "HISS against HSE06": {"on_each_member's_sign": {"agree": 3, "disagree": 0}, "on_each_pair's_order": {"agree": 0, "disagree": 0, "too_close_to_tell": 3}, "mean_difference": 0.0733, "mean_absolute_difference_as_percent_of_the_mean_size": 9.5, "mean_absolute_difference_in_changes_between_members_as_percent_of_their_mean_size": null}, "LC-ωPBE against HSE06": {"on_each_member's_sign": {"agree": 3, "disagree": 0}, "on_each_pair's_order": {"agree": 0, "disagree": 0, "too_close_to_tell": 3}, "mean_difference": 0.0233, "mean_absolute_difference_as_percent_of_the_mean_size": 3.0, "mean_absolute_difference_in_changes_between_members_as_percent_of_their_mean_size": null}, "r²SCAN against HSE06": {"on_each_member's_sign": {"agree": 3, "disagree": 0}, "on_each_pair's_order": {"agree": 0, "disagree": 0, "too_close_to_tell": 3}, "mean_difference": -0.22, "mean_absolute_difference_as_percent_of_the_mean_size": 28.6, "mean_absolute_difference_in_changes_between_members_as_percent_of_their_mean_size": null}, "r²SCAN+rVV10 against HSE06": {"on_each_member's_sign": {"agree": 3, "disagree": 0}, "on_each_pair's_order": {"agree": 0, "disagree": 0, "too_close_to_tell": 3}, "mean_difference": -0.34, "mean_absolute_difference_as_percent_of_the_mean_size": 44.2, "mean_absolute_difference_in_changes_between_members_as_percent_of_their_mean_size": null}, "RPBE against HSE06": {"on_each_member's_sign": {"agree": 3, "disagree": 0}, "on_each_pair's_order": {"agree": 0, "disagree": 0, "too_close_to_tell": 3}, "mean_difference": 0.09, "mean_absolute_difference_as_percent_of_the_mean_size": 11.7, "mean_absolute_difference_in_changes_between_members_as_percent_of_their_mean_size": null}}}, {"quantity": "the reaction energy between the separated reactants and products, in eV", "methods_and_checks": [{"for": ["0%: a dangling bond on Si, backed by three O, with Si"], "about": "Plane-wave PAW DFT, with waves that fade out about a cutoff of 510 eV and end at 561, the one k-point (¼, ¼, ¼) and 0.01 eV of Gaussian smearing. A learned potential proposed each route, and r²SCAN and HSE06 each relaxed its ends and its elastic band, unless a member's note says otherwise. The other hybrids are single points on HSE06's path, and the other functionals on r²SCAN's. Each member has its own lowest route, so the partner atoms can differ, as well as what the series changes. A route has a start and an end. Each is this route's own local minimum, with the reactants or the products side by side, and their lowest form can lie well under it. A site alone was relaxed once from the clean stack's structure, with no search for lower forms. Against 10 measured activation energies of H₂'s reaction with dangling bonds and of the H's loss, with zero-point terms, HSE06 was 0.35 eV off on average (16% of their size). That missed our marks, but beat predicting no change between like cases. The others' mean misses were: HISS 0.36 eV (17%), r²SCAN 0.39 eV (18%). At the Si and Ge of a channel, its barriers counted from H₂ in the gas were on average 0.33 eV too low (21%), and its energies to free an H atom 0.48 eV too high (18%). Some of the measured barriers count from H₂ dissolved in the oxide, which could move that first error by 0.1 eV (6%) either way. Those are all in Si, SiGe, SiC or SiO₂, and no other material's, passivant's or step's energy was checked. On SiO₂ on Si(001) (model 3): The disorder of so small a cell leaves a built-in field of about 0.5 V/nm in the film, in HSE06, which shifts its levels with depth."}, {"for": ["25%: a dangling bond on Si, backed by three O, with Si₀.₇₅Ge₀.₂₅"], "about": "Plane-wave PAW DFT, with waves that fade out about a cutoff of 510 eV and end at 561, the one k-point (¼, ¼, ¼) and 0.01 eV of Gaussian smearing. A learned potential proposed each route, and r²SCAN and HSE06 each relaxed its ends and its elastic band, unless a member's note says otherwise. The other hybrids are single points on HSE06's path, and the other functionals on r²SCAN's. Each member has its own lowest route, so the partner atoms can differ, as well as what the series changes. A route has a start and an end. Each is this route's own local minimum, with the reactants or the products side by side, and their lowest form can lie well under it. A site alone was relaxed once from the clean stack's structure, with no search for lower forms. Against 10 measured activation energies of H₂'s reaction with dangling bonds and of the H's loss, with zero-point terms, HSE06 was 0.35 eV off on average (16% of their size). That missed our marks, but beat predicting no change between like cases. The others' mean misses were: HISS 0.36 eV (17%), r²SCAN 0.39 eV (18%). At the Si and Ge of a channel, its barriers counted from H₂ in the gas were on average 0.33 eV too low (21%), and its energies to free an H atom 0.48 eV too high (18%). Some of the measured barriers count from H₂ dissolved in the oxide, which could move that first error by 0.1 eV (6%) either way. Those are all in Si, SiGe, SiC or SiO₂, and no other material's, passivant's or step's energy was checked. On SiO₂ on strained Si₀.₇₅Ge₀.₂₅(001): The disorder of so small a cell leaves a built-in field of about 0.5 V/nm in the film, in HSE06, which shifts its levels with depth. The alloy's order has two planes of pure Si and two of half Ge in turn, which a trend with depth will follow. The three planes beside interface 2 have no Ge."}, {"for": ["50%: a dangling bond on Si, backed by three O, with Si₀.₅Ge₀.₅"], "about": "Plane-wave PAW DFT, with waves that fade out about a cutoff of 510 eV and end at 561, the one k-point (¼, ¼, ¼) and 0.01 eV of Gaussian smearing. A learned potential proposed each route, and r²SCAN and HSE06 each relaxed its ends and its elastic band, unless a member's note says otherwise. The other hybrids are single points on HSE06's path, and the other functionals on r²SCAN's. Each member has its own lowest route, so the partner atoms can differ, as well as what the series changes. A route has a start and an end. Each is this route's own local minimum, with the reactants or the products side by side, and their lowest form can lie well under it. A site alone was relaxed once from the clean stack's structure, with no search for lower forms. Against 10 measured activation energies of H₂'s reaction with dangling bonds and of the H's loss, with zero-point terms, HSE06 was 0.35 eV off on average (16% of their size). That missed our marks, but beat predicting no change between like cases. The others' mean misses were: HISS 0.36 eV (17%), r²SCAN 0.39 eV (18%). At the Si and Ge of a channel, its barriers counted from H₂ in the gas were on average 0.33 eV too low (21%), and its energies to free an H atom 0.48 eV too high (18%). Some of the measured barriers count from H₂ dissolved in the oxide, which could move that first error by 0.1 eV (6%) either way. Those are all in Si, SiGe, SiC or SiO₂, and no other material's, passivant's or step's energy was checked. On SiO₂ on strained Si₀.₅Ge₀.₅(001): The disorder of so small a cell leaves a built-in field of about 0.5 V/nm in the film, in HSE06, which shifts its levels with depth."}], "members": [{"member": "0%: a dangling bond on Si, backed by three O, with Si", "note": "In HSE06 and r²SCAN the H that is given off ends bonded to Si1, and not as a free atom. In HSE06 the path passes a well of at least 0.23 eV, so it is more than one step, and only one of its tops was climbed.", "HSE06": -0.99, "HISS": -1.14, "LC-ωPBE": -1.07, "r²SCAN": -1.05, "r²SCAN+rVV10": -1.1, "RPBE": -0.68}, {"member": "25%: a dangling bond on Si, backed by three O, with Si₀.₇₅Ge₀.₂₅", "note": "In HSE06 and r²SCAN the H that is given off ends bonded to Si1, and not as a free atom.", "HSE06": -1.0, "HISS": -1.14, "LC-ωPBE": -1.07, "r²SCAN": -1.05, "r²SCAN+rVV10": -1.1, "RPBE": -0.68}, {"member": "50%: a dangling bond on Si, backed by three O, with Si₀.₅Ge₀.₅", "note": "In HSE06 and r²SCAN the H that is given off ends bonded to Si1, and not as a free atom. In r²SCAN the path passes a well of at least 0.31 eV, so it is more than one step, and only one of its tops was climbed.", "HSE06": -0.99, "HISS": -1.14, "LC-ωPBE": -1.07, "r²SCAN": -1.05, "r²SCAN+rVV10": -1.1, "RPBE": -0.68}], "agreement": {"margin": 0.05, "all methods": {"on_each_member's_sign": {"agree": 3, "disagree": 0}, "on_each_pair's_order": {"agree": 0, "disagree": 0, "too_close_to_tell": 3}}, "HISS against HSE06": {"on_each_member's_sign": {"agree": 3, "disagree": 0}, "on_each_pair's_order": {"agree": 0, "disagree": 0, "too_close_to_tell": 3}, "mean_difference": -0.147, "mean_absolute_difference_as_percent_of_the_mean_size": 14.8, "mean_absolute_difference_in_changes_between_members_as_percent_of_their_mean_size": null}, "LC-ωPBE against HSE06": {"on_each_member's_sign": {"agree": 3, "disagree": 0}, "on_each_pair's_order": {"agree": 0, "disagree": 0, "too_close_to_tell": 3}, "mean_difference": -0.0767, "mean_absolute_difference_as_percent_of_the_mean_size": 7.7, "mean_absolute_difference_in_changes_between_members_as_percent_of_their_mean_size": null}, "r²SCAN against HSE06": {"on_each_member's_sign": {"agree": 3, "disagree": 0}, "on_each_pair's_order": {"agree": 0, "disagree": 0, "too_close_to_tell": 3}, "mean_difference": -0.0567, "mean_absolute_difference_as_percent_of_the_mean_size": 5.7, "mean_absolute_difference_in_changes_between_members_as_percent_of_their_mean_size": null}, "r²SCAN+rVV10 against HSE06": {"on_each_member's_sign": {"agree": 3, "disagree": 0}, "on_each_pair's_order": {"agree": 0, "disagree": 0, "too_close_to_tell": 3}, "mean_difference": -0.107, "mean_absolute_difference_as_percent_of_the_mean_size": 10.7, "mean_absolute_difference_in_changes_between_members_as_percent_of_their_mean_size": null}, "RPBE against HSE06": {"on_each_member's_sign": {"agree": 3, "disagree": 0}, "on_each_pair's_order": {"agree": 0, "disagree": 0, "too_close_to_tell": 3}, "mean_difference": 0.313, "mean_absolute_difference_as_percent_of_the_mean_size": 31.5, "mean_absolute_difference_in_changes_between_members_as_percent_of_their_mean_size": null}}}]}